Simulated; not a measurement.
{"formula": "Tl2CoMnCl6", "space_group": "P-1", "property": "magnetic ground state among collinear orders", "method": {"name": "r²SCAN+U (U = 2.3 eV on Co and 1.7 eV on Mn)", "program": "dft", "known_error": "On oxides and halides with a U in our tests, it told rightly whether a magnet has a net moment or is an antiferromagnet in 158 of 184, missed measured ordered moments by 0.3 μB on average, and gave an order to 10 of 11 that really have none. Its competing phases and elements may have used any of our builds. Put on one zero, their energies agreed within 0.13 meV per atom in nine of ten, but about one magnetic run in fifty ended in another state."}, "notes": ["The moments are spins alone, and a site's is that within a sphere whose radius is about 0.4 of its atom's shortest bond.", "The values with spin–orbit coupling rest on a further run, with no atom moved and the spins started along c. All the others leave it out.", "In our tests on five chlorides and bromides, the gap in r²SCAN with a U was up to 1.5 eV too narrow."], "caution": "Some of these results are doubtful; see the notes after them.", "structure": {"cell": {"a": 6.964, "b": 6.993, "c": 7.003, "alpha": 119.92, "beta": 119.38, "gamma": 90.03}, "sites": [["Tl", "2i", 0.2499, 0.7481, 0.5], ["Co", "1a", 0, 0, 0], ["Mn", "1e", 0.5, 0.5, 0], ["Cl", "2i", 0.2103, 0.269, 0.9865], ["Cl", "2i", 0.2479, 0.2617, 0.4933], ["Cl", "2i", 0.2822, 0.7891, 0.0149]], "relaxed_in": "r²SCAN+U (U = 2.3 eV on Co and 1.7 eV on Mn)", "starting_structure": "a calculated one from the Alexandria database"}, "values": {"magnetic_order": "ferrimagnetic", "kind_of_order_is_decided_in_this_method": true, "net_moment_μB_per_formula_unit": 2.0, "magnetisation_T": 0.096, "site_moments_μB": {"Co": -2.65, "Mn": 4.45}, "with_spin_orbit": {"sizes_of_spin_moments_μB": {"Co": 2.65, "Mn": 4.45}, "net_spin_moment_μB_per_formula_unit": 2.0}, "without_it_on_the_same_k_points": {"sizes_of_spin_moments_μB": {"Co": 2.65, "Mn": 4.45}, "net_spin_moment_μB_per_formula_unit": 2.0}, "list_of_orders": [{"order": "the ground state's order (spins opposed in all of the Co–Mn pairs at 4.94 Å, all at 5.04 Å and none of the Co–Co pairs at 6.97 Å)", "energy_meV_per_magnetic_atom": -57}, {"order": "spins opposed in half of the Co–Mn pairs at 4.94 Å, all at 5.04 Å and all of the Co–Co pairs at 6.97 Å", "energy_meV_per_magnetic_atom": -42}, {"order": "spins opposed in all of the Co–Mn pairs at 4.94 Å, none at 5.04 Å and none of the Co–Co pairs at 6.97 Å", "energy_meV_per_magnetic_atom": -40}, {"order": "parallel spins", "energy_meV_per_magnetic_atom": 0}]}, "ground_state": {"method": "r²SCAN+U", "program": "dft", "energy_above_hull_meV_per_atom": 16}, "notes_on_the_results": {"notes": ["By their coarse meshes of k-points, the list's energies can be several meV off.", "Spins are opposed in all of the Co–Mn pairs at 4.93 Å and in all at 5.00 Å. The pairs that Cl bridges at over 140° are Co–Cl–Mn at 4.93 Å (166 to 167°) and 5.00 Å (175°), all opposed.", "This is the lowest state found from 12 collinear starts. The list's distances and energies, per Co or Mn atom, are from rougher runs with fewer k-points, on the structure relaxed from parallel spins. With the two compared states relaxed and with the full k-points, this state lies 59 meV per Co or Mn atom below parallel spins. The list leaves out further states, from −31 up.", "The electrons with a U may settle in several states, and this is the lowest that a search found in this cell."]}}